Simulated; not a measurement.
{"formula": "Zr4CuAg", "space_group": "P4/mmm", "property": "optical response and colour of a metal", "method": {"name": "r²SCAN", "program": "dft", "known_error": "In our tests on 21 metals, its reflectance near 633 nm missed the measured one by 4 percentage points in the median, but by 19 to 28 in copper, TiN and AuAl₂, and in an earlier test by 38 in VN."}, "notes": ["The spectrum is that of independent particles, without local fields or spin–orbit coupling. The free electrons' damping isn't calculated, but taken as 0.1 eV. The transitions between bands are smeared by 0.1 eV, and their lifetimes, which would smooth peaks and dips, are left out.", "A reflectance is a flat surface's at normal incidence, and the colour is that of its mirror reflection in daylight. They and ε are means over polarisations. The film is free-standing and has that mean ε, and the sunlight is AM1.5G. The sphere is far smaller than the wavelength, and a value for a range is a mean over photon energy. The dip is the lowest clear local minimum from 390 to 750 nm, and its place is only rough.", "The lowest plasmon is taken as the first energy at which ε₁ rises through zero with an ε₂ under 2, or under 5 if that zero is sharp. The strongest peak of energy loss can lie far higher. Over 8 eV ε₁ often grazes zero, so the plasmon can be many eV wide, and another zero could have counted. Its energy hasn't been tested against measurement."], "values": {"unscreened_plasma_energy_of_free_electrons_eV": 3.26, "least_unscreened_plasma_energy_over_polarisations_eV": 2.89, "polarisation_of_plasmon_and_onset": "across c", "lowest_plasmon_eV": 13.18, "interband_onset_eV": null, "reflectance_percent": {"450 nm": 64, "550 nm": 56, "633 nm": 57, "650 nm": 57}, "permittivity_at_633_nm": {"ε1": 0.05, "ε2": 24}, "dip_in_reflectance": {"wavelength_nm": 560, "reflectance_percent": 56}, "interband_ε2": {"0.5 eV": 58, "0.75 eV": 53, "1 eV": 34, "1.25 eV": 31, "1.5 eV": 31, "2 eV": 23, "3 eV": 13, "5 eV": 7.9}, "colour_CIELAB": {"L*": 80, "a*": 1, "b*": -5, "C*": 5}, "sunlight_absorbed_by_an_opaque_piece_percent": 40, "daylight_through_a_10_nm_film_percent": 18, "width_of_hyperbolic_range_eV": 0.0, "absorption_of_a_small_sphere_in_water_um2_per_um3": {"400 to 700 nm": 13, "700 to 1350 nm": 4.4}, "mean_interband_ε2_from_800_to_2500_nm": 40}, "structure": {"cell": {"a": 3.241, "c": 11.592}, "sites": [["Zr", "2g", 0, 0, 0.3301], ["Zr", "2h", 0.5, 0.5, 0.1464], ["Cu", "1a", 0, 0, 0], ["Ag", "1d", 0.5, 0.5, 0.5]], "relaxed_in": "r²SCAN", "starting_structure": "a calculated one from the Open Quantum Materials Database"}, "ground_state": {"method": "r²SCAN", "program": "dft", "energy_above_hull_meV_per_atom": 0, "magnetic_order": "none"}, "notes_on_the_results": {"notes": ["The free electrons' plasma energy is 3.26 eV (3.4 across c and 2.9 along c). The plasmon is given for light polarised across c, where the crystal conducts best. That polarisation's ε₁ first rises through zero at 0.64 eV, but with an ε₂ of 50 that is too damped to count as a plasmon. The lowest zero that is sharp, or has little loss, is the plasmon at 13.18 eV.", "Up to 8 eV, the mean ε₂ of the transitions between bands has a local peak of 11 at 4.4 eV. For light polarised across c, the ε₂ of the transitions between bands is already over 1 at 0.3 eV, the lowest energy that is looked at, so no onset is given. A clear window, in which it stays under 1 just above the plasmon, is looked for only where the plasmon lies under 5 eV.", "At 633 nm, by axis, ε is 3.5 + 24i across c and −6.9 + 24i along c. Depending on the polarisation, it reflects 54% across c and 62% along c, a contrast of 8 points.", "The absorption of a small sphere of it in water has no strong, clear peak between 0.5 and 5 eV, but rises to 67 μm² per μm³ by 5 eV. The sphere's plasmon needs ε₁ near −3.5 and a small ε₂.", "From 1.45 eV to 2.36 eV, ε₁ is negative for one polarisation and positive for another, and that is the widest of several such stretches. But to count as hyperbolic it has to be larger in size than ε₂ in both, and no such range is 0.05 eV wide. Within that stretch it comes nearest at 2.00 eV, where ε is 3.7 + 24i across c and −6.8 + 23i along c."]}, "run_times": {"this_property": ["r²SCAN single point with independent-particle optics (6 atoms, 484 k-points, 242-point k-mesh for the optics, 100 bands, k·p interpolation between the k-points): 70 s on 4 vCPUs (AMD EPYC)."]}}